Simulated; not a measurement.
{"formula": "Sr2CaTe3", "space_group": "P-3m1", "property": "lattice thermal conductivity", "of": {"temperature_K": 300}, "method": {"name": "the phonons' Boltzmann equation with three-phonon, four-phonon and isotope scattering, and wave-like tunnelling between branches, on forces from r²SCAN+rVV10", "program": "The DFT code, phono3py 4.13 and FourPhonon 1.3, with our own scripts for the force constants", "known_error": "In our test of r²SCAN near 300 K on 44 crystals that are bonded in three dimensions, it lay typically 13% above single crystals' measured values and 50% above polycrystals', and one in ten was off by a factor of 2."}, "notes": ["Sr and Ca are ordered here on sites with like surroundings, over which a real sample may mix them at random. The conductivity is the ordered model's. Scattering by disorder is left out, so the disordered alloy's may be several times lower, above all where it mixes unlike masses.", "The conductivity is a mean over directions, for the perfect lattice as it is at 0 K, whether or not that survives to this temperature.", "The force constants were fitted to the forces in 124 randomly displaced supercells, with Born charges found by perturbation theory with r²SCAN.", "The strongest bonds set the cubic forces' share, which says little of a loosely held atom.", "The carriers' medians are weighted by the heat that each mode carries, and that of the free path needn't be the product of the other two. These medians follow whichever modes still carry the heat, so more scattering can raise them.", "Branches are counted from the lowest at each wavevector.", "The phonons' mesh has 2,023 wavevectors, and a listed mode's share of the heat is that of all its equivalent wavevectors together. The modes nearest Γ also stand for the longer waves that the mesh misses, so their shares, and those of the lowest frequencies, depend on the mesh.", "Tunnelling between branches is in the conductivity, and is left out of the shares of the heat and of the medians.", "The grains' walls are taken to scatter every phonon. The values by axis within one grain include tunnelling.", "An element's sites are numbered in the order in which the structure lists them.", "Wavevectors q are in the reciprocal axes of the conventional cell.", "The values leave out spin–orbit coupling.", "The remaining notes are on the crystal's structure and ground state.", "The gap in r²SCAN+rVV10 is typically 20 to 30% too narrow, by our tests.", "With spin–orbit coupling a gap in r²SCAN+rVV10 is usually too narrow, so it needn't be nearer the real one than the gap without."], "structure": {"cell": {"a": 4.637, "c": 11.369}, "sites": [["Sr", "2d", "1/3", "2/3", 0.3283], ["Ca", "1a", 0, 0, 0], ["Te", "1b", 0, 0, 0.5], ["Te", "2d", "1/3", "2/3", 0.8442]], "relaxed_in": "r²SCAN+rVV10", "starting_structure": "a calculated one from the Open Quantum Materials Database"}, "values": {"conductivity_W_per_m_K": 6.5, "conductivity_by_axis_W_per_m_K": {"a": 6.4, "b": 6.4, "c": 6.7}, "isotopically_pure_conductivity_W_per_m_K": 6.7, "conductivity_in_100_nm_grains_W_per_m_K": 4.5, "conductivity_by_axis_within_one_100_nm_grain_W_per_m_K": {"a": 4.5, "b": 4.5, "c": 4.4}, "frequency_below_which_heat_is_carried_in_100_nm_grains_cm-1": {"50%": 64, "90%": 96}, "percent_of_heat_by_the_lowest_three_branches_in_100_nm_grains": 47, "lattice_thermal_diffusivity_mm2_per_s": 5.6, "isochoric_heat_capacity_MJ_per_m3_K": 1.15, "heat_carriers": {"median_free_path_nm": 28, "median_speed_km_per_s": 1.8, "median_lifetime_ps": 15, "percent_of_heat_capacity_that_carries_half_the_heat": 6.4}, "frequency_below_which_heat_is_carried_cm-1": {"50%": 56, "90%": 93}, "percent_of_heat_by_frequency_cm-1": {"0 to 20": 12, "20 to 40": 18, "40 to 60": 25, "60 to 80": 24, "80 to 100": 14, "100 to 120": 3, "over 120": 3}, "percent_of_heat_by_branch": {"1": 24, "2": 17, "3": 17, "4": 9, "5": 9, "6": 8, "7 to 18": 17}, "modes_that_carry_the_most_heat": [{"branch": 1, "at": "q = (1/17, 0, 1/7)", "equivalent_wavevectors": 6, "frequency_cm-1": 12, "speed_km_per_s": 1.9, "lifetime_ps": 380, "percent_of_heat": 1.9}, {"branch": 1, "at": "q = (1/17, 1/17, 0)", "equivalent_wavevectors": 6, "frequency_cm-1": 16, "speed_km_per_s": 1.9, "lifetime_ps": 440, "percent_of_heat": 1.9}, {"branch": 2, "at": "q = (1/17, 0, 1/7)", "equivalent_wavevectors": 6, "frequency_cm-1": 12, "speed_km_per_s": 1.8, "lifetime_ps": 380, "percent_of_heat": 1.8}, {"branch": 3, "at": "q = (0, 0, 1/7)", "equivalent_wavevectors": 2, "frequency_cm-1": 15, "speed_km_per_s": 3.6, "lifetime_ps": 260, "percent_of_heat": 1.7}, {"branch": 1, "at": "q = (2/17, 1/17, 1/7)", "equivalent_wavevectors": 12, "frequency_cm-1": 25, "speed_km_per_s": 1.7, "lifetime_ps": 160, "percent_of_heat": 1.0}, {"branch": 3, "at": "q = (1/17, 0, 0)", "equivalent_wavevectors": 6, "frequency_cm-1": 19, "speed_km_per_s": 4.1, "lifetime_ps": 28, "percent_of_heat": 0.8}, {"branch": 1, "at": "q = (1/17, 1/17, 2/7)", "equivalent_wavevectors": 12, "frequency_cm-1": 22, "speed_km_per_s": 1.9, "lifetime_ps": 100, "percent_of_heat": 0.8}, {"branch": 1, "at": "q = (0, 1/17, 2/7)", "equivalent_wavevectors": 6, "frequency_cm-1": 18, "speed_km_per_s": 1.9, "lifetime_ps": 170, "percent_of_heat": 0.7}], "heat_capacity_weighted_anharmonic_linewidth_percent_of_frequency": 1.1, "cubic_forces_at_classical_thermal_displacements_percent_of_harmonic": 20, "four_phonon_percent_of_heat_carrying_phonons_scattering": 12, "tunnelling_percent_of_conductivity": 2}, "ground_state": {"method": "r²SCAN+rVV10", "program": "dft", "energy_above_hull_meV_per_atom": 6, "magnetic_order": "none"}, "notes_on_the_results": {"notes": ["The conductivity would be 15% higher without four-phonon scattering, and 1% lower in the relaxation-time approximation.", "Our own correction for the longest sound waves, which phono3py's mesh samples poorly, gives 4% of the conductivity.", "By the fitted force constants, the lowest optical mode at Γ is 68 cm⁻¹, moving the atoms mostly perpendicular to c, with 63% of its kinetic energy on Te (63% on Te2) and 37% on Sr; and the lowest mode of the waves that double the cell, at A, is 36 cm⁻¹, moving the atoms mostly perpendicular to c, with 59% of its kinetic energy on Te (39% on Te1 and 20% on Te2) and 41% on Sr. Under 40 cm⁻¹ the fit can be off by tens of cm⁻¹, and can hide a weak instability. A mode can be low because its atoms are heavy, so these shares needn't show which atom is held most loosely.", "A separate calculation of its harmonic spectrum, by frozen waves, found no imaginary mode at its own wavevectors."]}, "run_times": {"this_property": ["Drawing of randomly displaced supercells: 1 s on 4 vCPUs (AMD EPYC).", "r²SCAN+rVV10 single point, 64 runs: from 9 s (18 atoms, 20 k-points) to 37 s (30 atoms, 8 k-points) on 16 vCPUs (AMD EPYC), summing to 13 min.", "r²SCAN+rVV10 single point, 64 runs: from 12 s (18 atoms, 2×2×2 k-mesh) to 31 s (18 atoms, 16 k-points) on 4 vCPUs (AMD EPYC), summing to 22 min.", "r²SCAN DFPT permittivity and Born charges with their ground state (6 atoms, 72 k-points, further k-points of its own for the field's response): 29 s on 4 vCPUs (AMD EPYC).", "phono3py and FourPhonon, phonon Boltzmann transport with three-phonon scattering and randomly sampled four-phonon processes, after a fit of force constants to given forces (6 atoms, 2,023 three-phonon q-points): 7.3 min on 16 vCPUs (AMD EPYC).", "Together these used 6.9 vCPU-hours."]}}